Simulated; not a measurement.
{"title": "The binding of Al–W pairs in Cu", "host": {"structure": "face-centred cubic", "space_group": "Fm-3m (225)", "sites_in_the_supercell": 108, "its_shortest_side_Å": 10.7}, "method": "Plane-wave PAW DFT in VASP 6.6.1, at 0 K and with no zero-point energy, in one periodic supercell of the ideal crystal. The learned potential PET-MAD proposed starts, and r²SCAN relaxed them. PBEsol and RPBE are single points on those structures, scaled to each one's own volume, and might themselves prefer others. All three share r²SCAN's corrections for a denser k-mesh and for elastic images. Relaxations were at a fixed lattice, at 420 eV on a 2×2×2 shifted mesh. The pairs' began shaken, and any symmetry that they nearly ended with was then made exact. The guests' values are from final single points at 500 eV, on a 4×4×4 shifted mesh, with Gaussian smearing of 0.2 eV extrapolated to none. The denser mesh is 6×6×6 shifted, with r²SCAN's density held, so VASP warns of its stress and forces, which aren't used. The potential relaxed 16 placings of the pair, and r²SCAN 3 of those: the nearest few, and the potential's lowest. So a lower form, or a bound one further apart, can have been missed. Alone, W was relaxed with spin. No lone moment over 0.15 μB lasted, and the pairs ran without spin. A run with spin began with a few cycles of PBEsol+U, which aren't meant to converge, so that its moments started full. No value has a U.", "definitions": "A binding energy is the total energy of the two lone guests' cells, less that of the pair's cell and the perfect one, so it's positive where they attract. It's corrected for each cell's elastic energy with its periodic images, by point dipoles in an anisotropic continuum, from r²SCAN's stresses and stiffness in all three methods. Each guest is on the site that r²SCAN found lowest for it alone, of those listed as tried, and may shift in a pair. Only the lowest place of each sort is given, and another, such as a second kind of void, can lie within 0.03 eV. The host lacks only the atoms that the guests replace. No further vacancy, antisite or third guest takes part, and nothing precipitates, though any of those may lie far lower. Spins are collinear, with no spin–orbit coupling. A relaxation volume is that by which the free crystal would swell, and a moment is that in the atom's own sphere. A guest's neighbours are the host's atoms up to 0.35 Å beyond its nearest. A lone guest's offset of under 0.1 Å from its site may only be left from a shaken start.", "lab_check": "Pairs of two substitutional guests narrowly missed one of our marks against measurements. For five first-neighbour pairs of In in Cu and Ag, measured by perturbed angular correlation (tabulated by Baumvol et al., Phys. Rev. B 22, 5115), r²SCAN's mean error is 0.032 eV, or 29% of their mean binding, where the mark was 30%. But its mean error in their differences is 78% of the mean difference, where the mark was 70%. The sign is right in those five, and in five of six others of In in Ag (measured by Sternik and Królas). The sixth, In–Mn, attracts in the lab, while r²SCAN finds next to no binding. No other host, and no non-metal guest, was checked.", "known_errors": "The cell's size is probably the largest error. Going from 108 to 256 atoms moved r²SCAN's binding energy of the closest pair by 0.004 eV (2%) for Al–Al in Cu and 0.005 (10%) for Cu–Cu in Al, but by 0.08 (48%) for Ti–O in Al, whose greatest fell by 0.06 (60%). So one of under about 0.1 eV may be the cell's, even where the methods agree. Relaxing at the coarser settings can leave 0.02 eV, which is 20% of a weak binding of 0.1 eV. In five cases, denser meshes moved r²SCAN's by up to 0.024 eV (at most 14% of a case's largest), and the other two methods', with the shared correction, by up to 0.04 (at most 42%). In two, a higher cutoff with harder datasets moved them by up to 0.008 eV (5%). Those tests moved a lone guest's relaxation volume by up to 1.3 Å³ (20%). A harder search with the same potential, from another seed, found no lower pair in 6 of 6 cases. All these tests were in Al or Cu, but for one of the self-consistent mesh in Mo. Halving the smearing moves a binding energy by 0.005 eV on average (5% of a weak one), and by up to 0.025. No second code has repeated these values.", "host's_volume_per_atom_Å³": {"r²SCAN": 11.39, "PBEsol": 11.31, "RPBE": 12.41}, "lone_guests_in_r²SCAN": {"Al": {"site": "in place of Cu", "neighbours_Å": "12 Cu at 2.54", "off_its_site_Å": 0.0, "Bader_charge": 1.76, "relaxation_volume_Å³": 2.5, "principal_elastic_dipoles_eV": [2.5, 2.5, 2.5]}, "W": {"site": "in place of Cu", "neighbours_Å": "12 Cu at 2.57", "off_its_site_Å": 0.0, "Bader_charge": 0.55, "moment_μB": 0.0, "relaxation_volume_Å³": 5.9, "principal_elastic_dipoles_eV": [6.0, 6.0, 6.0]}}, "pairs": [{"distance_Å": 2.66, "binding_energy_eV": {"r²SCAN": 0.043, "PBEsol": 0.012, "RPBE": 0.098}, "of_which_the_corrections_eV": {"for_images": 0.008, "to_the_densest_mesh": 0.037}, "r²SCAN": {"their_sites'_distance_Å": 2.53, "shared_neighbours": 4, "change_in_relaxation_volume_Å³": 0.4, "host's_largest_move_Å": 0.07, "Al": {"neighbours_Å": "1 Cu at 2.48, 4 Cu at 2.53, 2 Cu at 2.54, 4 Cu at 2.60", "off_its_site_Å": 0.08, "Bader_charge": 1.78}, "W": {"neighbours_Å": "1 Cu at 2.55, 4 Cu at 2.56, 2 Cu at 2.57, 4 Cu at 2.59", "off_its_site_Å": 0.05, "Bader_charge": 0.21}}}, {"distance_Å": 3.55, "binding_energy_eV": {"r²SCAN": 0.042, "PBEsol": 0.033, "RPBE": 0.054}, "of_which_the_corrections_eV": {"for_images": 0.005, "to_the_densest_mesh": 0.028}, "r²SCAN": {"their_sites'_distance_Å": 3.57, "shared_neighbours": 4, "change_in_relaxation_volume_Å³": 0.1, "host's_largest_move_Å": 0.06, "Al": {"neighbours_Å": "4 Cu at 2.54, 4 Cu at 2.55, 4 Cu at 2.56", "off_its_site_Å": 0.01, "Bader_charge": 1.77}, "W": {"neighbours_Å": "8 Cu at 2.57, 4 Cu at 2.58", "off_its_site_Å": 0.01, "Bader_charge": 0.56}}}, {"distance_Å": 4.42, "binding_energy_eV": {"r²SCAN": 0.041, "PBEsol": 0.041, "RPBE": 0.059}, "of_which_the_corrections_eV": {"for_images": 0.006, "to_the_densest_mesh": 0.019}, "r²SCAN": {"their_sites'_distance_Å": 4.37, "shared_neighbours": 2, "change_in_relaxation_volume_Å³": 0.0, "host's_largest_move_Å": 0.05, "Al": {"neighbours_Å": "3 Cu at 2.53, 4 Cu at 2.54, 5 Cu at 2.55", "off_its_site_Å": 0.03, "Bader_charge": 1.76}, "W": {"neighbours_Å": "3 Cu at 2.56, 6 Cu at 2.57, 3 Cu at 2.58", "off_its_site_Å": 0.02, "Bader_charge": 0.55}}}], "greatest_binding_energy_of_these_eV": {"r²SCAN": 0.043, "PBEsol": 0.041, "RPBE": 0.098}, "the_methods'_agreement": {"the_closest_form": "attracts in r²SCAN and RPBE; is within 0.02 eV of no binding in PBEsol", "each_method's_lowest_form": "attracts in r²SCAN, PBEsol and RPBE", "methods_that_prefer_another_form_than_r²SCAN's_by_over_0.02_eV": ["PBEsol"]}, "pairing_constant": {"about": "The number of pairs over the product of the lone guests' numbers, all three counted per host atom, in a dilute solution at equilibrium. It's summed over the listed forms that bind, each by its number of orientations, and has no vibrational or magnetic entropy, so it's good only to an order of magnitude at best. It's less sure where a lone guest rattles on its site, as F does in Cu, whose 24 orientations could as well count as one. The guests may not move fast enough to reach it.", "log10_at_100_°C": {"r²SCAN": 2.2, "PBEsol": 2.1, "RPBE": 2.6}, "log10_at_400_°C": {"r²SCAN": 1.9, "PBEsol": 1.9, "RPBE": 2.2}}, "atoms_near_r²SCAN's_lowest_pair_Å": "Al 0.00 0.00 0.00; W 1.88 -1.88 0.00; Cu -1.75 1.75 0.00; Cu -1.76 -0.04 1.81; Cu 0.04 1.76 1.81; Cu -1.76 -0.04 -1.81; Cu 0.04 1.76 -1.81; Cu 1.85 1.74 0.00; Cu -1.74 -1.85 0.00; Cu 3.68 -3.68 0.00; Cu 1.85 -3.67 1.83; Cu 1.85 -3.67 -1.83; Cu 3.67 -1.85 1.83; Cu 3.67 -1.85 -1.83; Cu 3.66 -0.03 0.00; Cu 0.03 -3.66 0.00; Cu 1.85 -0.03 1.82; Cu 1.85 -0.03 -1.82; Cu 0.03 -1.85 1.82; Cu 0.03 -1.85 -1.82", "doubts": ["Some of these results are doubtful; see the notes after them."], "notes_on_the_results": {"doubts": ["At 2.66 and 3.55 Å, the correction to the densest mesh is over half the size of r²SCAN's binding energy, and a denser one could change it again. The methods share that correction, so their agreement doesn't test it."]}, "run_times": ["a reference's energy against its size, by r²SCAN in VASP (1 atoms): 138 s on 32 vCPUs (AMD EPYC).", "a reference's energy against its size, by PBEsol in VASP (1 atoms): 50 s on 32 vCPUs (AMD EPYC).", "a reference's energy against its size, by RPBE in VASP (1 atoms): 55 s on 32 vCPUs (AMD EPYC).", "a relaxation by r²SCAN at the quick settings, in VASP, 6 runs (108 atoms): 539 to 4,965 s each on 32 vCPUs (AMD EPYC, Intel Xeon).", "the strained host, for its stiffness, by r²SCAN in VASP, 6 runs (1 atoms): 391 to 592 s each on 32 vCPUs (AMD EPYC).", "tests of the perfect cell for a distortion and a moment, by r²SCAN in VASP (108 atoms): 4,659 s on 32 vCPUs (AMD EPYC).", "a single point by r²SCAN at the final settings, and on a denser mesh with its density held, in VASP, 6 runs (108 atoms): 1,331 to 13,830 s each on 32 vCPUs (AMD EPYC, Intel Xeon).", "a search with the learned potential PET-MAD, 3 runs: 30 to 63 s each on 8 vCPUs (AMD EPYC, Intel Xeon).", "a single point by PBEsol at the final settings, in VASP, 6 runs (108 atoms): 366 to 3,095 s each on 32 vCPUs (AMD EPYC, Intel Xeon).", "a single point by RPBE at the final settings, in VASP, 6 runs (108 atoms): 449 to 3,132 s each on 32 vCPUs (AMD EPYC, Intel Xeon)."]}